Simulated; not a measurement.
{"formula": "BaAg2GeSeS3", "space_group": "Cm", "property": "dielectric response", "method": {"name": "r²SCAN perturbation theory for the field, and r²SCAN+rVV10 finite displacements for the vibrations, at 0 K", "program": "dft", "known_error": "In our tests against measurements, in r²SCAN, electronic permittivities over 5, in transition metals' compounds, were typically 16% too high (12 crystals)."}, "notes": ["In our tests on crystals that have gaps under 1.5 eV and no Pb or Bi, the electronic permittivity was up to 40% off.", "The indices and the reflectance, at normal incidence, hold well below the gap and above the vibrations, and the polarisability is by Clausius and Mossotti's relation. A single permittivity is a mean over directions, and the single index and the reflectance follow from the mean electronic permittivity. The principal indices are listed lowest first, and the birefringence is their spread.", "Tensors have x along a and y in the plane of a and b, and a Born tensor is that of the atom at its site's listed position, with a row for each direction of the field. An element's sites are numbered in the structure's order.", "The listed frequencies are harmonic, at Γ and transverse, with each degenerate set given once, and a negative one is imaginary. Stability away from Γ wasn't calculated.", "The remaining notes are on the crystal's structure and ground state.", "r²SCAN+rVV10 puts Cu's and Ag's filled d levels too high, so such a compound's gap is typically 0.6 to 1.1 eV too narrow, and can close."], "caution": "Some of these results are doubtful; see the notes after them.", "values": {"static_permittivity": null, "electronic_permittivity": 6.35, "ionic_permittivity": null, "refractive_index": 2.52, "principal_refractive_indices": [2.359, 2.584, 2.611], "birefringence": 0.252, "reflectance_below_the_gap": 0.187, "electronic_polarisability_Å3_per_formula_unit": 29.3, "static_permittivity_tensor": null, "electronic_permittivity_tensor": [[5.57, 0, 0.06], [0, 6.68, 0], [0.06, 0, 6.81]], "born_charges_e": [{"site": "Ag", "mean": 1.09, "tensor": [[0.57, 0.03, 0], [0.11, 1.34, -0.05], [-0.01, -0.01, 1.36]]}, {"site": "Ba", "mean": 2.78, "tensor": [[2.91, 0, -0.05], [0, 2.69, 0], [-0.03, 0, 2.75]]}, {"site": "Ge", "mean": 2.87, "tensor": [[3.18, 0, 0.02], [0, 2.65, 0], [0.03, 0, 2.79]]}, {"site": "Se", "mean": -1.82, "tensor": [[-1.68, 0, -0.24], [0, -1.48, 0], [-0.12, 0, -2.3]]}, {"site": "S1", "mean": -1.98, "tensor": [[-1.83, 0, 0.39], [0, -1.49, 0], [0.27, 0, -2.6]]}, {"site": "S2", "mean": -2.02, "tensor": [[-1.86, -0.41, -0.06], [-0.3, -2.53, 0.05], [-0.06, -0.02, -1.67]]}], "infrared_active_frequencies_cm-1": [-16, 43, 47, 53, 80, 81, 104, 117, 120, 138, 155, 167, 168, 203, 216, 233, 250, 267, 368, 384, 391], "permittivity_that_each_adds": null, "other_optical_frequencies_cm-1": [], "highest_polar_longitudinal_frequency_cm-1": 410}, "structure": {"cell": {"a": 8.077, "b": 9.672, "c": 6.331, "beta": 129.19}, "sites": [["Ag", "4b", 0, 0.2428, 0], ["Ba", "2a", 0.5018, 0, 0.487], ["Ge", "2a", 0.0178, 0, 0.51], ["Se", "2a", 0.6597, 0, 0.1103], ["S", "2a", 0.0416, 0, 0.8787], ["S", "4b", 0.1689, 0.1897, 0.5043]], "relaxed_in": "r²SCAN+rVV10", "starting_structure": "a calculated one from the Open Quantum Materials Database"}, "ground_state": {"method": "r²SCAN+rVV10", "program": "dft", "energy_above_hull_meV_per_atom": 5, "magnetic_order": "none"}, "notes_on_the_results": {"notes": ["The least direct gap is only 1.23 eV in r²SCAN+rVV10, whose gaps are usually too narrow, so the electronic permittivity and the figures that grow with it may be too large. In our tests r²SCAN's ε∞ was 7% above measurement in GaAs, but 29% in Cu₂O, whose band edge has d states.", "The static permittivity is too unsure to count as a result. A polar vibration, at 16i cm⁻¹, is too near zero to tell whether the crystal would distort, since for such a vibration a real frequency under 20 cm⁻¹ can't be told from an imaginary one. From the electrons and the real vibrations alone, the static permittivity would be 10.9 along b, and from 9.76 to 11.3 in the plane of a and c, with a mean of 10.7.", "The lowest optical vibration's kinetic energy is 99% Ag, and the highest one's 70% S and 29% Ge."]}, "run_times": {"this_property": ["r²SCAN+rVV10 finite-difference Γ-point phonons with their ground state (8 atoms, 5×5×5 k-mesh): 2.1 min on 16 vCPUs (Intel Xeon).", "r²SCAN DFPT permittivity and Born charges with their ground state (8 atoms, 5×5×5 k-mesh, further k-points of its own for the field's response): 26 s on 16 vCPUs (AMD EPYC).", "Together these used 41 vCPU-minutes."]}}